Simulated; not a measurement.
{"formula": "Y6AlSb2", "space_group": "P-62m", "property": "orbital make-up of the electronic states", "method": {"name": "r²SCAN+rVV10, with Löwdin's projections of the states", "program": "our DFT code", "known_error": "In our tests on 61 crystals, our DFT code and VASP agreed within 0.05 eV on a centre and 1 point on a share nine times in ten, but another choice of orbitals often changes a share by 10 to 60% of itself, and typically moves a centre by 0.1 eV, or by 0.3 for an early metal's d and 0.7 for a metal's p."}, "notes": ["Our DFT code projects the states on free atoms' orbitals, made orthogonal by Löwdin's method, and our own script averages over energy, so counts and shares are approximate.", "A shell's centre is the mean energy of the middle 80% of its filled states, over all its element's atoms, and its marks are the means around their 10% and 90% points. Its count includes its share of the bonds, so a formally empty shell has one too.", "Energies are from the Fermi level, and states are counted down to −17 eV. A shell may have gaps between its marks, so its centre is a mean and needn't be a level. Weight in a distant band can pull a mark far out, and the centre too.", "Densities of states are of both spins, and are converged to about 5%, except beside narrow peaks and in dips. Those at the Fermi level are averaged over about 0.1 eV, so beside a steep edge they take in its tail.", "The rest of the states lies in shells that aren't named, such as most elements' outer s, or in no orbital, as between the atoms. Most metals' empty p shells aren't projected on, so their neighbours' counts and shares take in part of that weight.", "The d shell of Y is wide enough to take in part of the neighbours' states, so its weight in the filled states and at the Fermi level can be too high.", "These states are calculated without spin–orbit coupling, which would split Sb 5p.", "The remaining notes are on the crystal's structure and ground state.", "r²SCAN+rVV10 can give a metal moments that are too large, or that the real one lacks, and can choose the wrong order."], "structure": {"cell": {"a": 8.134, "c": 4.424}, "sites": [["Y", "3f", 0.4086, 0, 0], ["Y", "3g", 0.7547, 0, 0.5], ["Al", "1a", 0, 0, 0], ["Sb", "2d", "1/3", "2/3", 0.5]], "relaxed_in": "r²SCAN+rVV10", "starting_structure": "a calculated one from the Alexandria database"}, "values": {"filled_shells": {"Y 4d": {"electrons_per_atom": 2.1, "centre_eV": -1.86, "lower_mark_eV": -5.1, "upper_mark_eV": -0.4}, "Al 3p": {"electrons_per_atom": 2.5, "centre_eV": -1.65, "lower_mark_eV": -3.1, "upper_mark_eV": -0.9}, "Sb 5s": {"electrons_per_atom": 1.5, "centre_eV": -10.05, "lower_mark_eV": -10.4, "upper_mark_eV": -9.2}, "Sb 5p": {"electrons_per_atom": 3.9, "centre_eV": -3.31, "lower_mark_eV": -4.4, "upper_mark_eV": -2.0}}, "states_at_the_fermi_level_per_eV_per_atom": 0.69, "mean_states_per_eV_per_atom_in_ranges_from_the_fermi_level": {"−1.5 to 0 eV": 0.65, "−0.3 to 0 eV": 0.36, "0 to 0.3 eV": 0.91, "0 to 1.5 eV": 0.87}, "shares_at_the_fermi_level_percent": {"Y 4d": 80, "Al 3p": 4, "Sb 5p": 2, "the rest": 14}, "states_at_the_fermi_level_per_eV_per_atom_of_its_element": {"Y 4d": 0.83, "Al 3p": 0.22, "Sb 5s": 0.005, "Sb 5p": 0.076}}, "ground_state": {"method": "r²SCAN+rVV10", "program": "our DFT code", "energy_above_hull_meV_per_atom": 0, "magnetic_order": "ferromagnetic"}, "notes_on_the_results": {"notes": ["Within 1.5 eV of the Fermi level the density of states, per eV and atom and averaged over about 0.1 eV, is highest (1.16) at −1.30 eV. It stays above half of that from −1.43 to −0.73 eV. Within 1.5 eV of the Fermi level it is lowest (0.31) at −0.20 eV."]}, "run_times": {"this_property": ["Our DFT code, r²SCAN+rVV10 single point with density of states (9 atoms, 200 k-points, 1,500-point k-mesh for the density of states, spin-polarised): 63 s on 16 vCPUs (AMD EPYC)."]}}